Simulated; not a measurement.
{"formula": "YOF", "space_group": "R-3m", "property": "point defect", "of": {"defect": "interstitial Cr"}, "method": {"name": "r²SCAN supercell at one k-point, searched from several starting structures in PBEsol, corrected for its size, and set against HSE06's band edges", "program": "VASP 6.6.1, with our DFT code for the band edges and the permittivity, and pydefect 0.10.1 for the correction", "known_error": "Twenty-nine levels of Ti to Cu, nearly all in tetrahedral semiconductors, were 0.2 eV from measured ones on average, but both in gaps of over 3.5 eV were 0.8 too high; formation energies were 0.5 eV off for Schottky and Frenkel pairs, nearly all in halides, and a like calculation of neutral oxygen vacancies was 0.8 eV off."}, "notes": ["Charges from +4 to 0 were calculated, in a supercell of 66 atoms whose images lie 10.0 Å apart. There, at one mean-value k-point, away from Γ, VASP relaxed 25 defect structures with PBEsol, and then, with r²SCAN, the best at each charge that the defect held. A relaxation stops, often at its first step in the second functional, once it is predicted to gain under 4 meV more in the first or 8 meV in the second, and that gain is counted. One that runs out of steps may have up to 50 meV left. The size correction (after Kumagai and Oba) uses a static permittivity of 11.7 to 12.5 by axis.", "Only its likeliest places were calculated, so a lower one may have been missed. Only the nearest neighbours are listed, so longer bonds may be left out.", "The remaining notes are on the crystal's structure and ground state.", "The gap in r²SCAN is typically 20 to 30% too narrow, by our tests."], "caution": "Some of these results are doubtful; see the notes after them.", "values": {"stable_charges": null, "transition_levels": null, "formation_energy_with_fermi_level_at_valence_band_top_eV": null, "formation_energy_with_fermi_level_in_mid_gap_eV": null}, "structure": {"cell": {"a": 3.797, "c": 18.905}, "sites": [["Y", "6c", 0, 0, 0.2415], ["O", "6c", 0, 0, 0.1213], ["F", "6c", 0, 0, 0.3696]], "relaxed_in": "r²SCAN", "starting_structure": "a measured one from the Crystallography Open Database"}, "ground_state": {"method": "r²SCAN", "program": "our DFT code", "energy_above_hull_meV_per_atom": 0, "magnetic_order": "none"}, "notes_on_the_results": {"notes": ["The band edges are HSE06's, by our DFT code, 6.6 eV apart. Aligned by the mean electrostatic potential, HSE06's valence-band top lies 0.75 eV below r²SCAN's, and its conduction-band bottom 0.39 eV above r²SCAN's, whose gap is 5.50 eV with the supercell's settings. Unless it is said below, a deep level stays put while those edges move, so its depth changes by that edge's shift.", "The defect's levels aren't settled, since at a charge of +4 a run didn't finish or didn't settle.", "The study goes on without counting those runs of the defect, so none of the numbers below is settled. As the Fermi level rises through the gap, the defect's charge goes from +3 to +2, then +1, then 0. (+3/+2) lies 2.98 eV above the valence-band top and 3.66 eV below the conduction-band bottom. (+2/+1) lies 3.93 eV above the valence-band top and 2.71 eV below the conduction-band bottom. (+1/0) lies 5.59 eV above the valence-band top and 1.05 eV below the conduction-band bottom.", "At a charge of +3, with three unpaired electrons and 94% of the atoms' spin on one Cr, it has 6 O at 2.06 Å. At a charge of +2, with four unpaired electrons and 90% of the atoms' spin on one Cr, it has 6 O at 2.08 to 2.43 Å. At a charge of +1, with one unpaired electron and 88% of the atoms' spin on one Cr, it has 6 O at 2.20 Å and 2 F at 2.62 Å. At a charge of 0, with two unpaired electrons and 85% of the atoms' spin on one Cr, it has 6 O at 2.19 to 2.45 Å and 2 F at 2.61 Å.", "Formation energy, not settled: 3.48 eV with the Fermi level in mid-gap (−6.15 eV at the valence-band top and 6.36 eV at the conduction-band bottom), under the conditions of growth that favour the defect most, with a chemical potential, counted from the element at 0 K, of 0.00 eV for Cr, in equilibrium with elemental Cr. Where the energy is below zero, the defect would form until it had moved the Fermi level.", "At a charge of +3 the defect can capture an electron from the conduction-band bottom, which frees 3.66 eV. Its luminescence isn't settled, since its levels aren't, so these numbers are only for information. The atoms then move, by 3.5 amu^½ Å in mass-weighted distance, and give 1.85 eV to phonons, so the emission peaks at 1.80 eV. Of that relaxation, 0.46 eV is the correction for the cell's size, mostly for the ions' polarisation beyond it. The motion and its forces are only those within the cell. By the forces that set off that motion, the phonons' mean energy is 53 meV, and so the Huang–Rhys factor is 35. That makes the band 0.74 eV wide at half its height in the cold, and 0.84 eV at 300 K. The two states' parabolas cross 0.44 eV up, which is the classical barrier to capture without light. Any error in HSE06's gap passes into these energies.", "At a charge of +4 at least one starting structure didn't settle, or rearranged the whole cell, and is left out. Where Cr has a partly filled d or f shell, its levels are less sure, since r²SCAN misplaces such a shell. No run was made at a negative charge, since the search stops where PBEsol shows no level of the defect's own for more electrons, so such a state isn't ruled out.", "No functional gave this defect settled charges or levels, so there are none to compare.", "Across a series of dopants between the atoms in this crystal, r²SCAN, HSE06 and DD-RSH-CAM mostly agree on the trend of the levels that all three give as values. Among 5 dopants, 20 pairs of those levels have the same charges and lie at least 5% of the gap apart in some functional, and all three put 18 of these pairs in the same order. That leaves out any level that one of them doesn't settle, on which they may agree less. On whether a dopant can turn positive, negative, both or neither anywhere in the gap, they agree for 5 of the 5 whose stable charges all three give."]}, "run_times": {"this_property": ["Our DFT code, r²SCAN single point (6 atoms, 108 k-points): 3 s on 4 vCPUs (AMD EPYC).", "Our DFT code, HSE06 single point with band energies (6 atoms, 64 k-points, bands at 4 k-points): 24 s on 16 vCPUs (Intel Xeon).", "Our DFT code, r²SCAN single point with band energies (6 atoms, 256 k-points, bands at 4 k-points): 3 s on 4 vCPUs (AMD EPYC).", "Our DFT code, r²SCAN DFPT Γ-point phonons, permittivity and Born charges with their ground state (6 atoms, 108 k-points, further k-points of its own for the field's response): 9 s on 4 vCPUs (AMD EPYC).", "pydefect, finite-size charge corrections, 28 runs: 2 to 6 s each on 4 vCPUs, summing to 74 s.", "Its runs, timed or not, include those on the perfect crystal, and any on an element, but not those behind its hull of competing phases."]}}